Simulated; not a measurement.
{"formula": "K2AuP", "space_group": "Cmcm", "property": "point defect", "of": {"defect": "Ba on K's site"}, "method": {"name": "r²SCAN+rVV10 supercell at one k-point, searched from several starting structures in PBEsol, corrected for its size, and set against HSE06's band edges", "program": "VASP 6.6.1, with our DFT code for the band edges and the permittivity, and pydefect 0.10.1 for the correction"}, "notes": ["Charges from +1 to −1 were calculated, in a supercell of 48 atoms whose images lie 9.7 Å apart. There, at one mean-value k-point, away from Γ, VASP relaxed ten defect structures with PBEsol, and then, with r²SCAN+rVV10, the best at each charge that the defect held. A relaxation stops, often at its first step in the second functional, once it is predicted to gain under 4 meV more in the first or 8 meV in the second, and that gain is counted. One that runs out of steps may have up to 50 meV left. The size correction (after Kumagai and Oba) uses a static permittivity of 7.5 to 15.5 by axis.", "Only the nearest neighbours are listed, so longer bonds may be left out.", "The remaining notes are on the crystal's structure and ground state.", "The gap in r²SCAN+rVV10 is typically 20 to 30% too narrow, by our tests."], "caution": "Some of these results are doubtful; see the notes after them.", "structure": {"cell": {"a": 9.68, "b": 7.396, "c": 6.086}, "sites": [["K", "8g", 0.1716, 0.3541, 0.25], ["Au", "4a", 0, 0, 0], ["P", "4c", 0, 0.7485, 0.25]], "relaxed_in": "r²SCAN+rVV10", "starting_structure": "a measured one from the Crystallography Open Database"}, "values": {"host_band_gap_eV": 1.49, "stable_charges": [1, 0], "transition_levels": [{"charges": "+1/0", "above_valence_band_eV": 1.46, "below_conduction_band_eV": 0.03, "kind": "shallow donor"}], "formation_energy_with_fermi_level_at_valence_band_top_eV": {"+1": -0.54, "0": 0.92}, "formation_energy_with_fermi_level_in_mid_gap_eV": 0.21, "growth_for_these_energies": {"favours_the_defect": "most", "chemical_potentials_from_elements_at_0_K_eV": {"Ba": -1.03, "K": 0.0}, "in_equilibrium_with": ["solid BaAu₂ from the Materials Project", "solid Ba₈AuP₅ from Alexandria"]}}, "ground_state": {"method": "r²SCAN+rVV10", "program": "our DFT code", "energy_above_hull_meV_per_atom": 0, "magnetic_order": "none"}, "notes_on_the_results": {"notes": ["Aligned by the mean electrostatic potential, HSE06's valence-band top lies 0.30 eV below r²SCAN+rVV10's, and its conduction-band bottom 0.08 eV above r²SCAN+rVV10's, whose gap is 1.11 eV with the supercell's settings. These values leave out spin–orbit coupling, which narrows the ground state's gap by 0.10 eV. Unless it is said below, a deep level stays put while those edges move, so its depth changes by that edge's shift.", "The level (+1/0) is shallow: no deeper state of its electron was found by a search that began in PBEsol, and a hydrogen-like model with a calculated band mass of 0.3 free-electron masses binds it by roughly 0.035 eV.", "At a charge of +1, it has 4 P at 3.20 to 3.42 Å, 4 Au at 3.43 to 3.68 Å and 5 K at 3.50 to 3.89 Å, where K had 4 P at 3.27 to 3.55 Å, 5 K at 3.32 to 3.73 Å and 4 Au at 3.45 to 3.69 Å.", "At a charge of −1 the extra electrons spread widely from each of the search's usual starting structures that settled in PBEsol, whose conduction band lies too low. So four distorted starting structures were relaxed again at a k-point where that band lies 0.50 eV higher. None gave a settled structure with those electrons localised in the gap. A DX centre isn't ruled out.", "With the Fermi level less than 0.54 eV above the valence-band top its energy is below zero, so it would form until it had pushed the Fermi level back."], "on_the_method": {"known_error": "Twenty donors' levels were 0.15 eV from measured ones on average, but the seven deeper than 0.1 eV were 0.4 off and the worst 1.4; formation energies were 0.5 eV off for Schottky and Frenkel pairs, nearly all in halides, and a like calculation of neutral oxygen vacancies was 0.8 eV off."}}, "run_times": {"this_property": ["Our DFT code, r²SCAN single point, 2 runs (8 atoms): 8 s (48 k-points) and 9 s (180 k-points) on 4 vCPUs (AMD EPYC).", "Our DFT code, r²SCAN single point with band energies, 2 runs (8 atoms, 48 k-points): 8 s (bands at 8 k-points) and 9 s (bands at 70 k-points) on 4 vCPUs (AMD EPYC).", "Our DFT code, HSE06 single point with band energies (8 atoms, 105 k-points, bands at 1 k-point): 71 s on 16 vCPUs (AMD EPYC).", "Our DFT code, r²SCAN single point with band energies (8 atoms, 105 k-points, bands at 4 k-points): 8 s on 4 vCPUs (AMD EPYC).", "Our DFT code, r²SCAN DFPT Γ-point phonons, permittivity and Born charges with their ground state (8 atoms, 5×5×5 k-mesh, further k-points of its own for the field's response): 44 s on 16 vCPUs (AMD EPYC).", "pydefect, finite-size charge corrections, 9 runs: 2 to 4 s each on 4 vCPUs (AMD EPYC), summing to 23 s.", "Its runs, timed or not, include those on the perfect crystal, and any on an element, but not those behind its hull of competing phases."]}}